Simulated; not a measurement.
{"film": "amorphous In–Zn oxide (In:Zn = 5:1)", "defect": "one H in an oxygen vacancy", "method": "Plane-wave PAW DFT in VASP 6.6.1, with the potentials In_d, Ga_d_GW, Zn, O and H, at 450 eV, in a periodic amorphous cell of about 72 metal atoms, made self-consistent at the one k-point (¼, ¼, ¼). Each run begins with a rough one in PBEsol, which in a charged cell gives a BRMIX warning, as it starts from neutral atoms. Every run is a single point at a structure that r²SCAN relaxed in our DFT code, in a cell that a learned potential had quenched. A defect's structure is a minimum from a search about one site. It needn't be the lowest there, nor its charge the stable one. The cell has one defect for about 100 O, and a uniform background cancels any charge. Its O are matched to the perfect film's by the least movement, which also names any vacant site, and a distance from the defect is from the nearest of that site and its H. r²SCAN and LAK are meta-GGAs, and HSE06 is a screened hybrid. A quadrupole coupling, as NMR sees it, is C_Q = eQV_zz/h, where V_zz is the largest principal value in size of the electric field gradient at the nucleus, with the atoms at rest and no spin. η is that tensor's asymmetry, from 0 to 1, and near 1 the sign of C_Q means little. Q is 2.85783 for ²H, −25.58 for ¹⁷O, 772 for ¹¹⁵In, 107 for ⁷¹Ga and 122 for ⁶⁷Zn, in mb (Pyykkö, Mol. Phys. 116, 1328, 2018), the last good to 8%. The cores are frozen, so their polarisation is left out. The atoms described are any H, any hydroxyl's O, the nearest metal to any H on metal and, where electrons are trapped, the nearby metal or pair of metals whose spheres gain most s electrons in r²SCAN. Beside an H, those must also match the metals that hold the electrons in our DFT code. If that leaves no O or no metal, the most changed one is added, which is that within 4 Å whose 1s level the defect moves most, up or down. In, Ga and Zn count as bonded to O within 2.65, 2.35 and 2.5 Å, and to H within 2.45, 2.2 and 2.25, and H to O within 1.3.", "film's_making": "The film is modelled by 7 cubic, periodic and stoichiometric cells of 174 atoms, with no surface and no hydrogen of their own. A learned potential cooled each from a melt, at 30 K/ps from 1,900 to 700 K, at no pressure. Most compositions were cooled more slowly, but those like this one then tend to crystallise. 1 more of this film's cells was dropped for beginning to crystallise. r²SCAN relaxed the cells to zero pressure, though a cube keeps a shear stress of about 1 GPa, and aged them: it put a vacancy (neutral, and +2) or a proton at each O, or a hydride beside each metal atom, relaxed, undid that and relaxed again, and kept any form that was over 0.04 eV lower with no O–O or metal–metal bond. A wider search can still find lower ones. A sputtered or ALD film isn't made so, and its structure may differ.", "known_errors": "Against PySCF's r²SCAN with all electrons in 11 small molecules, the gradients at In, Ga and Zn were on average 10 to 12% too small with the usual potentials, and 2 to 4% with semicore ones, which free the next s and p shells. With either they were about 4% too small at O, and 3% too large at H. In four cells of amorphous InGaZnO₄, semicore potentials raised In's by 10%, Ga's by 9% and Zn's by 4%. No value here is corrected for that. In five defects' cells with the usual potentials, a cutoff of 600 eV or four k-points moved an element's in r²SCAN by under 1% on average. No larger cell was tried, and no second code has repeated a film.", "lab_check": "Against seven measured couplings of Zn, Ga and O in crystalline oxides and hydroxides, r²SCAN's median miss was 20%, which misses our bar of 15%, LAK's 20% and HSE06's 18%. r²SCAN's were 20 to 26% too small at three Ga, 43% at the one Zn, and up to 17% too large at three O. With semicore potentials, which we tried afterwards, its median miss was 18%. We found none at In or H, or in a film.", "series": "Quadrupole couplings: single H atoms in oxygen vacancies in amorphous In–Zn oxide (In:Zn = 5:1)", "cell": {"name": "cell 6, site 100", "atoms_with_no_defect": "In60 Zn12 O102", "side_Å": 13.24, "film's_density_g/cm³": 6.63}, "charge": "−1", "hydrogen_is": "H on metal", "metals_about_the_vacant_site_in_the_perfect_film": "In2Zn", "atoms_within_4_Å_of_the_defect_or_described_below,_by_their_numbers_in_this_cell,_xyz_in_Å": "the vacant site: -0.33 2.65 -0.85; H 173: 0.00 0.00 0.00; In 8: 1.18 3.58 -1.14; In 9: 1.63 0.16 0.78; Zn 69: -0.17 1.89 -2.63; In 13: -1.65 -0.80 -0.80; In 38: -2.78 2.80 -0.73; O 153: -0.45 -0.09 -2.52; O 145: -2.05 2.73 -2.79; O 86: 0.71 4.42 0.82; Zn 65: -1.06 3.87 1.44; O 156: 0.28 0.27 2.70; O 96: -2.02 -1.60 1.16; O 105: 2.39 -1.48 -0.81; Zn 60: 1.50 -0.75 -2.45; O 89: -2.30 2.27 1.36; O 171: -0.64 -2.78 -0.90; O 168: -0.12 5.56 -1.53; O 137: 2.33 2.10 0.53; O 129: -2.47 4.68 0.07; O 77: 2.31 0.98 -2.01; O 122: -3.07 0.76 -1.23; O 146: 2.37 -1.27 2.08; In 7: 1.35 -3.20 -0.29; In 16: 0.60 -1.78 3.13; O 102: 0.75 2.27 -4.33; In 47: -1.54 1.18 3.16; O 123: 0.38 -3.38 1.63; In 35: 1.89 3.38 2.24; O 88: 3.25 3.80 -1.96", "about_this_form": ["In r²SCAN this form's highest filled level lies over the conduction edge or within 0.3 eV of it, so in a larger cell the band may take its electrons.", "Its H is bonded as at charge +1, and metals nearby trap the two further electrons. Except in Ga-rich films with no In, such forms nearly always lie over their site's form at +1 in HSE06, even with the Fermi level at the conduction edge."], "nuclei": [{"nucleus": "²H of atom 173", "is": "an H on metal", "neighbours_(and_how_many_O_each_metal_has)": "In at 1.81 Å (4 O), In at 2.00 Å (5 O); nearest O at 2.56 and 2.73 Å", "C_Q_MHz": {"r²SCAN": 0.074, "LAK": 0.076, "HSE06": 0.076}, "η": {"r²SCAN": 0.05, "LAK": 0.05, "HSE06": 0.06}}, {"nucleus": "¹⁷O of atom 122", "is": "the most changed O within 4 Å", "neighbours_(and_how_many_O_each_metal_has)": "In at 2.11 Å (5 O), In at 2.16 Å (5 O), In at 2.18 Å (6 O), In at 2.49 Å (6 O)", "from_the_defect_Å": 3.35, "in_the_perfect_film": "In at 2.09 Å (5 O), In at 2.09 Å (6 O), In at 2.11 Å (6 O)", "moved_from_there_Å": 0.32, "in_the_perfect_film_in_r²SCAN": {"C_Q_MHz": 3.77, "η": 0.82}, "C_Q_MHz": {"r²SCAN": -2.01, "LAK": -1.87, "HSE06": -2.18}, "η": {"r²SCAN": 0.7, "LAK": 0.64, "HSE06": 0.71}}, {"nucleus": "¹¹⁵In of atom 9", "is": "the nearest metal to an H on metal", "neighbours": "O at 2.07, 2.08, 2.35 and 2.41 Å; H at 1.81 Å; nearest metal In at 3.22 Å", "from_the_defect_Å": 1.81, "in_the_perfect_film": "O at 2.10, 2.10, 2.11, 2.28 and 2.36 Å; nearest metal Zn at 3.15 Å", "moved_from_there_Å": 0.37, "in_the_perfect_film_in_r²SCAN": {"C_Q_MHz": -206, "η": 0.14}, "C_Q_MHz": {"r²SCAN": 341, "LAK": 339, "HSE06": 359}, "η": {"r²SCAN": 0.37, "LAK": 0.37, "HSE06": 0.37}}, {"nucleus": "¹¹⁵In of atom 8", "is": "a metal with a share of the trapped electrons", "neighbours": "O at 2.19, 2.24, 2.40 and 2.50 Å; nearest metal Zn at 2.62 Å", "from_the_defect_Å": 1.8, "in_the_perfect_film": "O at 2.09, 2.10, 2.16, 2.24, 2.46 and 2.50 Å; nearest metal In at 3.07 Å", "moved_from_there_Å": 0.37, "s_electrons_gained_in_r²SCAN": 0.2, "in_the_perfect_film_in_r²SCAN": {"C_Q_MHz": -241, "η": 0.6}, "C_Q_MHz": {"r²SCAN": 219, "LAK": 227, "HSE06": 234}, "η": {"r²SCAN": 0.86, "LAK": 0.93, "HSE06": 0.87}}], "other_atoms_within_4_Å": {"columns": "the atom (and its neighbours), its distance from the defect in Å, C_Q in MHz in the perfect film in r²SCAN, the same here in r²SCAN, LAK and HSE06, and η here in r²SCAN", "rows": ["Zn 69 (3 O, was 4 O) 1.93 22.7 9.2 9.0 9.2 0.56", "In 13 (5 O and 1 H, was 6 O) 2.00 180 -96 -94 -105 0.97", "In 38 (5 O, was 6 O) 2.47 -191 -281 -280 -296 0.52", "O 153 (InZn3) 2.56 -1.03 0.88 0.80 0.91 0.36", "O 145 (In3Zn) 2.60 -1.20 -1.22 -1.06 -1.26 0.33", "O 86 (In3Zn) 2.65 2.12 1.38 1.33 1.54 0.28", "Zn 65 (5 O, was 4 O) 2.69 -22.7 -15.0 -15.3 -15.7 0.62", "O 156 (In4) 2.73 3.64 2.19 2.04 2.26 0.41", "O 96 (In3, was In4) 2.83 1.54 3.45 3.19 3.64 0.60", "O 105 (In3Zn) 2.92 2.48 -2.54 -2.47 -2.70 0.74", "Zn 60 (4 O) 2.97 23.7 18.8 19.3 19.0 0.78", "O 89 (In3Zn) 2.98 3.54 3.69 3.46 3.90 0.37", "O 171 (In4) 2.99 2.08 -1.81 -1.69 -1.92 0.77", "O 168 (In4) 2.99 3.36 2.28 2.15 2.44 0.87", "O 137 (In4) 3.04 4.00 4.02 3.83 4.40 0.58", "O 129 (In2Zn2) 3.10 -2.88 -3.61 -3.39 -3.84 0.64", "O 77 (In2Zn, was In3Zn) 3.21 4.19 3.37 3.24 3.82 0.73", "O 146 (In3) 3.40 4.75 3.22 3.00 3.38 0.95", "In 7 (5 O) 3.49 -125 -128 -128 -137 0.71", "In 16 (5 O, was 6 O) 3.66 235 296 294 312 0.48", "O 102 (In3Zn) 3.66 3.80 3.02 2.83 3.25 0.26", "In 47 (6 O) 3.71 243 -228 -225 -239 0.17", "O 123 (In4) 3.77 -2.09 2.30 2.14 2.47 0.86", "In 35 (5 O) 3.88 222 233 229 243 0.76", "O 88 (In4) 3.92 -4.27 -4.39 -4.21 -4.51 0.39"]}, "run_times": ["r²SCAN ground state, with core levels and field gradients, in VASP, 2 runs (174 atoms): 505 to 717 s each on 16 vCPUs (AMD EPYC, Intel Xeon).", "LAK ground state, with core levels and field gradients, in VASP (174 atoms): 871 s on 16 vCPUs (AMD EPYC).", "HSE06 ground state, with core levels and field gradients, in VASP (174 atoms): 3,314 s on 16 vCPUs (AMD EPYC)."]}